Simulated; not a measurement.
{"defect": "a dangling bond on O, backed by two Hf", "passivant": "H", "place": "1.2 Å into the amorphous HfO₂ from interface 1, monolayer WS₂ under amorphous HfO₂", "stack": "amorphous HfO₂ on monolayer WS₂", "series": ["H on the dangling bonds in a stack of amorphous HfO₂ on monolayer WS₂", "H, at the dangling bond that H192 leaves in a stack of amorphous HfO₂ on monolayer MoS₂, and in stacks of the same bonding, by the sheet's metal"], "model": "The clean cell has 198 atoms and is 12.7 × 11.0 Å in the plane. It repeats 6 Å of monolayer WS₂ and 13 Å of amorphous HfO₂, with no vacuum. The periodic stack alternates unstrained monolayer WS₂ with amorphous HfO₂, whose outermost O atoms are 11 Å apart, across van der Waals gaps. One S atom has a weak bond of 2.9 Å to an exposed Hf. The oxide's faces have 2.9 hydroxyl groups per nm². The oxide was melted and quenched alone, between flat walls, on the learned potential NEP89, and then annealed on the learned potential PET-MAD, while a restraint kept the film from polarising along the normal. This one was chosen from 8 that r²SCAN+rVV10 relaxed, by their energies, gaps, built-in fields and odd coordinations. It was made with Mo, of which W then replaced all. r²SCAN+rVV10 aged it by keeping whichever of 294 local disturbances lowered it without ordering the glass further, and relaxed its atoms and its period. It is one model of many possible local structures.", "method": "Plane-wave PAW DFT in our DFT code, with waves that fade out about a cutoff of 510 eV and end at 561, the one k-point (¼, ¼, ¼) and 0.01 eV of Gaussian smearing. The meta-GGA r²SCAN and the screened hybrid HSE06 each relaxed all the atoms, at a fixed lattice. In this stack r²SCAN has rVV10 and HSE06 has D3(BJ), and the others have no dispersion. In the model that corrects for periodic images, the sheet has its bulk crystal's permittivities over one layer's spacing, and a further 0.6 Å of vacuum, with smoothed edges, parts it from the insulator on each side. That width was fitted to the far atoms' potentials in 58 charged states of such stacks with glasses, and in five with h-BN. The learned potential PET-MAD, which knows no charge, relaxed 9 starts of the bare defect and 14 with the passivant, and proposed their forms. Rough neutral single points, and then the relaxed states' orbitals, suggested which charges could be stable with the Fermi level between about -1.3 and 3.7 eV on HSE06's scale below. No charge past ±4 was tried, nor past ±2 in a cell that differs from the clean one only by an O atom or an added H. r²SCAN relaxed the likeliest forms, and any that were built by rule, with the charge +1, 0 or −1 when bare and 0 with the passivant. In each charge that the passivated one held, it also relaxed any new form among the lowest two that another learned potential found from those forms and 32 or more distortions. HSE06 relaxed the lowest of them, and further starts. Each charge's lowest state was then solved again with a free spin and a search for lower electronic states. A charge counts only if it stays at the defect, and its periodic images are removed by this study's own solution of Komsa and Pasquarello's model for layered dielectrics. The single points are only of the charges that HSE06 holds. So small a cell can't show a shallow level. A layer's band edges are calculated apart, in the same functional on a k-mesh, and lined up by the potential at its inner atoms. They are the bulk material's, and lack a thin layer's confinement, though a monolayer's are those of the lone sheet. A crystal's have r²SCAN's shift from spin–orbit coupling, which nothing else has, and a glass's lie in the tails of its bands. No energy has vibrations or temperature.", "known_errors": "Against 10 measured activation energies of H₂'s reaction with dangling bonds and of the H's loss, with zero-point terms, HSE06 was 0.35 eV off on average (16% of their size). That missed our marks, but beat predicting no change between like cases. The others' mean misses were: HISS 0.36 eV (17%), r²SCAN 0.39 eV (18%). At the Si and Ge of a channel, its barriers counted from H₂ in the gas were on average 0.33 eV too low (21%), and its energies to free an H atom 0.48 eV too high (18%). Some of the measured barriers count from H₂ dissolved in the oxide, which could move that first error by 0.1 eV (6%) either way. Those are all in Si, SiGe, SiC or SiO₂, and no other material's, passivant's or step's energy was checked. r²SCAN's anharmonic X–H stretches were on average 2.6% from 12 measured ones, some of them on free surfaces. That failed our check, as it did no better between like cases than predicting no change. Against 10 measured levels of dangling bonds at Si and SiC under SiO₂, HSE06 was 0.58 eV off on average (28% of the gap). That failed our check, as it did no better between like cases than predicting no change. On Si its +1/0 levels were on average 0.31 eV too low (28%), and its 0/−1 levels 0.13 eV too high (12%). On SiC those of a C adatom over a second-layer C, which may not be the measured centre, were 2.01 eV too high (62%). Against 46 measured levels of main-group defects in bulk crystals, placed in the middle of such stacks' channels, HSE06 gave a value for 43, and was 0.13 eV off on average (7% of the gap). That missed our marks, but beat predicting no change between like cases. Against 24 measured levels of transition metals placed likewise, HSE06 was 0.18 eV off on average (13% of the gap). That passed our check. Against 9 measured levels in insulators, which are less surely assigned, HSE06 gave a value for 7, and was 0.54 eV off on average (8% of the insulator's calculated gap), mostly too low. That missed our marks, but beat predicting no change between like cases. Against 36 measured valence offsets at insulators, HSE06 was 0.73 eV off on average (36% of their size), mostly too low. That missed our marks, but beat predicting no change between like cases. HSE06's isotropic hyperfine couplings were a median of 22% from 9 measured ones. That missed our marks, but beat predicting no change between like cases. A 4×4 k-mesh moved r²SCAN's formation energies of seven defects by up to 0.03 eV (about 1%) in a stack on Si that is 12 Å wide, and a Si vacancy's by 0.18 eV (about 5%) in one of 11 Å. The search for forms had one round unless the method says two, and it can miss a lower one, above all in a glass. After one round, a harder search put some charge over 0.1 eV lower in r²SCAN in 18 of 70 random defects, by 0.55 eV on average (19% of those formation energies) and up to 1.3. After two, a third round did so in 8 of 50 others, by 0.47 eV on average (23% of those formation energies) and up to 1.0. A state with fewer than two unpaired electrons had our DFT code's light search for lower electronic states, and its standard one lowered none of 180 such states. In 139 defects, VASP's r²SCAN levels on the same structures differed by 0.02 eV on average (0.8% of the first layer's HSE06 gap). In 73 cases drawn at random, a wider search from another seed found a passivated form over 0.1 eV lower in r²SCAN for 21, by up to 3.44 eV (74% of its binding energy). In 69 cases, VASP's r²SCAN binding energy on the same structures differed by 0.03 eV on average (0.5%).", "notes": ["The passivated site is the clean stack's own, which was built round this H.", "In each charge the search preferred forms in which the passivant stays as a cap on that atom. One with other bonds can be lower.", "The lone interstitial: In HSE06's charge +1 it brings the new bonds Hf80–O147 and O187–H199.", "Bare: The defect may have further levels in its own layer's wider gap, since a charge whose orbital lies in the bands of monolayer WS₂ can't be kept on it here.", "Bare: At a level outside the gap of monolayer WS₂, one of the two charges would in time give its carrier to those bands. It stays at the defect here, since this thin cell's gap is wider or its own atoms hold it.", "With the passivant: No other charge was run, as no form had an orbital at the defect that could take one in that range. This cell can't show a shallow level.", "With the passivant: The defect may have further levels in its own layer's wider gap, since a charge whose orbital lies in the bands of monolayer WS₂ can't be kept on it here."], "conventions": "Edges, levels and orbitals count from each functional's own valence edge of monolayer WS₂, where that layer comes nearest to the bare defect, though a lone interstitial inside that layer counts from the edge at its own place. A built-in field makes that edge vary with depth, which moves any energy that changes the charge. A binding energy is what it takes to remove the passivant, and a reaction energy is negative where passivation gives energy off. An energy at an edge or at mid-gap has the Fermi level there in monolayer WS₂, and each defect in its lowest held charge. Atoms keep their numbers in the clean stack, added ones follow those, and z runs across the layers. Each near atom is at its periodic image nearest the defect, so a bond may cross the cell's edge. An IAO charge is an atom's charge in our DFT code's intrinsic atomic orbitals.", "band_edges_eV": {"HSE06": {"monolayer WS₂": {"valence": 0.0, "conduction": 2.07}, "amorphous HfO₂": {"valence": -1.27, "conduction": 4.29}}, "HISS": {"monolayer WS₂": {"valence": 0.0, "conduction": 2.15}, "amorphous HfO₂": {"valence": -1.72, "conduction": 4.64}}, "TASK": {"monolayer WS₂": {"valence": 0.0, "conduction": 1.78}, "amorphous HfO₂": {"valence": -0.73, "conduction": 4.59}}, "r²SCAN": {"monolayer WS₂": {"valence": 0.0, "conduction": 1.71}, "amorphous HfO₂": {"valence": -0.79, "conduction": 3.63}}}, "binding_energy_eV": {"against a free H atom": {"with both in charge 0": {"HSE06": 5.15, "HISS": 5.11, "r²SCAN": 4.99}, "at the valence edge": {"HSE06": 5.14, "HISS": 5.11, "r²SCAN": 4.77}, "at mid-gap": {"HSE06": 4.11, "HISS": 4.19, "r²SCAN": 3.92}, "at the conduction edge": {"HSE06": 3.07, "HISS": 3.11, "r²SCAN": 3.06}}, "against interstitial H, as found at one place 5.6 Å into the amorphous HfO₂": {"at the valence edge, where HSE06 gives that the charge +1": {"HSE06": 0.67, "r²SCAN": 0.62}, "at mid-gap, where HSE06 gives that the charge +1": {"HSE06": 0.67, "r²SCAN": 0.62}, "at the conduction edge, where HSE06 gives that the charge +1": {"HSE06": 0.67, "r²SCAN": 0.62}}}, "reaction_energy_at_mid-gap_eV": {"exchanging atoms with H₂ molecules": {"HSE06": -1.84, "HISS": -1.93, "r²SCAN": -1.58}}, "effect on the gap of monolayer WS₂": {"bare, it has the charge −1 across the gap, as a fixed charge or an ionised acceptor; with the passivant, it is neutral across the gap": ["HSE06", "r²SCAN"], "bare, it has a deep level in the gap; with the passivant, it is neutral across the gap": ["HISS"]}, "lowest_held_charges_as_the_Fermi_level_rises_through_that_gap": {"bare": {"HSE06": ["−1"], "HISS": ["0", "−1"], "TASK": ["−1"], "r²SCAN": ["−1"]}, "passivated": {"HSE06": ["0"], "HISS": ["0"], "r²SCAN": ["0"]}}, "charge_transition_levels_eV": {"bare": {"0/−1": {"HSE06": 0.0, "HISS": 0.15, "TASK": -0.21, "r²SCAN": -0.22}}, "passivated": "No deep level was found."}, "agreement_of_the_functionals": {"spread_of_the_binding_energy_at_mid-gap": "0.27 eV, or 7% of HSE06's binding energy", "all_give_the_reaction_with_the_elements_one_sign": true, "all_give_one_effect_on_the_gap": false}, "bare_at_mid-gap_in_HSE06": [{"charge": "−1", "net_spin_moment_mu_B": 0, "atoms": [{"atom": "O137", "bonds_angstrom": {"Hf70": 1.971, "Hf60": 1.983}, "bond_angles_degrees": [102.0], "iao_charge": -0.78, "iao_charge_in_the_clean_stack": -0.79}], "largest_move_of_a_host_atom_angstrom": {"within 5 Å": 0.18, "beyond": 0.06}, "localised_orbitals": [{"eV": -1.06, "spin": "both", "filling": 1.0, "share_on_the_near_atoms": 0.46, "largest_shares": {"O137": 0.26, "O127": 0.1}}], "included_correction_for_periodic_images_eV": 0.07}], "passivated_in_HSE06": [{"charge": "0", "net_spin_moment_mu_B": 0, "atoms": [{"atom": "O137", "bonds_angstrom": {"H192": 0.96, "Hf70": 2.112, "Hf60": 2.182}, "bond_angles_degrees": [98.5, 115.1, 127.7], "iao_charge": -0.79, "iao_charge_in_the_clean_stack": -0.79}, {"atom": "H192", "bonds_angstrom": {"O137": 0.96}, "iao_charge": 0.36, "iao_charge_in_the_clean_stack": 0.36}], "distances_across_the_defect_angstrom": {"O137–H192": 0.96}, "largest_move_of_a_host_atom_angstrom": {"within 5 Å": 0.01, "beyond": 0.01}, "included_correction_for_periodic_images_eV": 0.0, "near_atoms_angstrom": {"O137": [0.05, 0.34, 0.34], "H192": [-0.05, -0.34, -0.34], "Hf60": [0.01, -0.39, 2.39], "Hf70": [1.63, 1.73, 0.53], "O170": [-1.53, -1.46, 1.47], "S46": [0.16, -0.86, -2.45], "O127": [2.79, 0.21, 0.24], "O157": [-1.6, 1.21, 2.24], "O126": [1.37, 1.25, 2.43], "O161": [1.61, -1.61, 2.39], "S18": [-1.45, 1.92, -2.4], "O155": [-0.15, 3.35, 0.89], "S30": [1.72, 1.9, -2.4], "Hf73": [-3.12, -0.23, 1.83], "H193": [2.18, -3.01, -0.06], "S39": [-3.02, -0.84, -2.39], "H191": [-0.08, 3.94, 0.13], "Hf89": [3.55, -1.16, 1.39], "W29": [0.14, 1.0, -3.96]}}], "hydrogen's_vibrations_in_r²SCAN": {"charge": "0", "stretches_with_only_that_bond's_atoms_moving_per_cm": [{"bond": "O137–H192", "length_angstrom": 0.964, "with_H": {"harmonic": 3713, "anharmonic_fundamental": 3494}, "with_D": {"harmonic": 2703, "anharmonic_fundamental": 2587}}], "harmonic_modes_of_its_H_with_all_other_atoms_held_per_cm": [410, 724, 3606], "their_zero_point_energy_eV": {"H": 0.294, "D": 0.208}}, "run_times": ["r²SCAN relaxation in our DFT code, 45 runs (197 to 199 atoms): 133 to 2,231 s each on 16 vCPUs (AMD EPYC, AMD EPYC 9755, AMD EPYC 9R45, Intel Xeon).", "search of the defect's forms with the learned potential PET-MAD, 4 runs (197 to 199 atoms): 140 to 330 s each on 16 vCPUs (AMD EPYC, Intel Xeon).", "r²SCAN single point with a search for lower states in our DFT code, 9 runs (197 to 199 atoms): 217 to 723 s each on 16 vCPUs (AMD EPYC, Intel Xeon, Intel Xeon 6975P-C).", "r²SCAN rough single points on the proposed forms in our DFT code, 10 runs (197 to 199 atoms): 31 to 229 s each on 16 vCPUs (AMD EPYC, Intel Xeon).", "HSE06 relaxation in our DFT code, 4 runs (198 to 199 atoms): 903 to 1,190 s each on 16 vCPUs (AMD EPYC, Intel Xeon, Intel Xeon 6975P-C).", "HSE06 single point with a search for lower states in our DFT code, 3 runs (197 to 198 atoms): 57 to 65 s each on one H200.", "HSE06 relaxation in our DFT code, 3 runs (197 atoms): 36 to 51 s each on one H200.", "HISS single point with a search for lower states in our DFT code, 2 runs (197 atoms): 90 to 105 s each on one H200.", "HISS single point with a search for lower states in our DFT code (198 atoms): 91 s on one H100.", "TASK single point with a search for lower states in our DFT code, 3 runs (197 to 198 atoms): 394 to 748 s each on 16 vCPUs (AMD EPYC, Intel Xeon).", "relaxations with a learned potential, and not DFT, 7 runs (198 to 199 atoms): 5 to 16 s each on one shared H100.", "HSE06 single point with a search for lower states in our DFT code, 4 runs (198 to 199 atoms): 1,414 to 4,589 s each on 32 vCPUs (AMD EPYC, Intel Xeon).", "HISS single point with a search for lower states in our DFT code (198 atoms): 1,474 s on 32 vCPUs (Intel Xeon).", "r²SCAN displacements of hydrogen in our DFT code (198 atoms): 942 s on 16 vCPUs (Intel Xeon).", "HSE06 relaxation in our DFT code (199 atoms): 1,701 s on 32 vCPUs (Intel Xeon).", "r²SCAN relaxation in our DFT code (198 atoms): 15 s on one H100."]}